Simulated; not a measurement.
{"formula": "PbS2", "space_group": "I4/mcm", "property": "shifts of the vibrations at Γ with pressure", "method": {"name": "harmonic modes at Γ, from force constants by perturbation theory in r²SCAN, in cells with 1% less and more volume, with the shape and atoms relaxed", "program": "The DFT code, with our own scripts for the modes and their slopes", "known_error": "In our tests on 14 insulators without moments, half of 62 measured slopes, all under 10 cm⁻¹ per GPa, were met within 0.4, and nine in ten within 1.1."}, "notes": ["A Grüneisen parameter is −d ln ν/d ln V, and a slope is that times the frequency over the bulk modulus, both at zero pressure and 0 K.", "Under 50 cm⁻¹ neither a Grüneisen parameter nor a slope counts as a value, since a small error in the forces can change them much.", "In our tests, two codes' Grüneisen parameters differed by up to 0.15 for lines above 170 cm⁻¹, and mostly by up to 0.4 for those from 90 to 150, and none under 90 was compared. For a line near 90 cm⁻¹ that pressure softens fast, they were −5.9 and −4.4.", "Polar modes are taken at their transverse frequencies.", "The vibrations are calculated without spin–orbit coupling, which can shift them with such heavy atoms.", "The remaining notes are on the crystal's structure and ground state.", "Without spin–orbit coupling, the gap in r²SCAN of a compound of Pb, Bi or Po can be far wider than the real one, as it is in PbTe and Bi₂Te₃.", "With spin–orbit coupling a gap in r²SCAN is usually too narrow, so it needn't be nearer the real one than the gap without."], "values": {"highest_mode_slope_cm-1_per_GPa": 5.0, "highest_mode_gruneisen_parameter": 0.58, "least_gruneisen_parameter_of_modes_from_50_cm-1": 0.54, "modes": [{"frequency_cm-1": 42, "symmetry": "Eg", "allowed_in": "Raman", "gruneisen_parameter": null, "slope_cm-1_per_GPa": null, "kinetic_energy_and_motion": "Pb 98%"}, {"frequency_cm-1": 49, "symmetry": "A2g", "allowed_in": "neither Raman nor infrared", "gruneisen_parameter": null, "slope_cm-1_per_GPa": null, "kinetic_energy_and_motion": "Pb 52%, S 48%"}, {"frequency_cm-1": 50, "symmetry": "A2u", "allowed_in": "infrared", "gruneisen_parameter": null, "slope_cm-1_per_GPa": null, "kinetic_energy_and_motion": "S 76%, Pb 24%; shifts S₂ groups"}, {"frequency_cm-1": 81, "symmetry": "Eu", "allowed_in": "infrared", "gruneisen_parameter": 5.7, "slope_cm-1_per_GPa": 8.1, "kinetic_energy_and_motion": "S 76%, Pb 24%; shifts S₂ groups"}, {"frequency_cm-1": 83, "symmetry": "A2g", "allowed_in": "neither Raman nor infrared", "gruneisen_parameter": 5.6, "slope_cm-1_per_GPa": 8.0, "kinetic_energy_and_motion": "S 52%, Pb 48%"}, {"frequency_cm-1": 150, "symmetry": "B1u", "allowed_in": "neither Raman nor infrared", "gruneisen_parameter": 2.2, "slope_cm-1_per_GPa": 5.7, "kinetic_energy_and_motion": "S 100%; shifts S₂ groups"}, {"frequency_cm-1": 161, "symmetry": "Eg", "allowed_in": "Raman", "gruneisen_parameter": 0.8, "slope_cm-1_per_GPa": 2.3, "kinetic_energy_and_motion": "S 98%; turns S₂ groups"}, {"frequency_cm-1": 168, "symmetry": "Eu", "allowed_in": "infrared", "gruneisen_parameter": 1.5, "slope_cm-1_per_GPa": 4.4, "kinetic_energy_and_motion": "S 100%; shifts S₂ groups"}, {"frequency_cm-1": 233, "symmetry": "B1g", "allowed_in": "Raman", "gruneisen_parameter": 0.89, "slope_cm-1_per_GPa": 3.6, "kinetic_energy_and_motion": "S 100%; turns S₂ groups"}, {"frequency_cm-1": 481, "symmetry": "A1g", "allowed_in": "Raman", "gruneisen_parameter": 0.54, "slope_cm-1_per_GPa": 4.5, "kinetic_energy_and_motion": "S 100%; stretches S–S"}, {"frequency_cm-1": 497, "symmetry": "B2g", "allowed_in": "Raman", "gruneisen_parameter": 0.58, "slope_cm-1_per_GPa": 5.0, "kinetic_energy_and_motion": "S 100%; stretches S–S"}], "bulk_modulus_GPa": 57, "percent_change_of_axes_for_1_percent_of_volume": {"a": 0.3, "c": 0.4}}, "structure": {"cell": {"a": 6.153, "c": 7.552}, "sites": [["Pb", "4a", 0, 0, 0.25], ["S", "8h", 0.1194, 0.6194, 0]], "relaxed_in": "r²SCAN", "starting_structure": "a calculated one from the Materials Project"}, "ground_state": {"method": "r²SCAN", "program": "dft", "energy_above_hull_meV_per_atom": 45, "magnetic_order": "none"}, "notes_on_the_results": {"notes": ["A separate calculation of its harmonic spectrum, by frozen waves, found no imaginary mode at its own wavevectors."]}, "run_times": {"this_property": ["r²SCAN relaxation in a fixed cell, 5 runs (6 atoms, 7×7×7 k-mesh): from 5 s (2 steps) to 9 s (1 step) on 4 vCPUs (AMD EPYC), summing to 34 s.", "r²SCAN DFPT Γ-point phonons with their ground state, 4 runs (6 atoms): from 13 s (144 k-points) to 24 s (9×9×9 k-mesh) on 16 vCPUs (AMD EPYC), summing to 80 s.", "Together these used 24 vCPU-minutes."]}}